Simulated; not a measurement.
{"formula": "BiVO2(SeO3)2", "space_group": "P2_1/c", "property": "relaxed structure and ground state", "method": {"name": "r²SCAN", "program": "VASP 6.6.1", "in_general": "The crystal is relaxed with density functional theory in VASP, a plane-wave PAW code, using r²SCAN, a meta-GGA functional, with spin. DFT starts from a learned potential's guess (PET-MAD or PET-OMat) where that lies near the starting structure, and from the starting structure too where the guess goes far. A few collinear magnetic orders are tried wherever a moment survives, and the relaxation keeps the starting symmetry unless such an order lowers it. All this is at 0 K, for perfectly ordered crystals, without zero-point energy, spin–orbit coupling, a Hubbard U or long-range dispersion forces. VASP gives the energies, forces and stresses, and our own optimiser moves the atoms and the cell, with the stress corrected for the finite cutoff.", "caveats": ["Spin–orbit coupling, which is left out, may narrow this gap. In our tests on 266 insulators with bismuth, pooled over methods from PBE and r²SCAN to hybrids and G₀W₀, it took 0.45 eV off the gap in the median, and up to 1.7."]}, "structure": {"cell": {"a": 6.838, "b": 7.132, "c": 27.318, "beta": 90.33}, "sites": [["Bi", "4e", 0.0726, 0.2339, 0.2875], ["Bi", "4e", 0.3828, 0.729, 0.3195], ["V", "4e", 0.3687, 0.0386, 0.5564], ["V", "4e", 0.3936, 0.5215, 0.5582], ["Se", "4e", 0.0195, 0.2497, 0.4244], ["Se", "4e", 0.1107, 0.2334, 0.1686], ["Se", "4e", 0.2098, 0.7487, 0.9565], ["Se", "4e", 0.4574, 0.7343, 0.1822], ["O", "4e", 0.0121, 0.5915, 0.8014], ["O", "4e", 0.0275, 0.5639, 0.3032], ["O", "4e", 0.0436, 0.7371, 0.1352], ["O", "4e", 0.1061, 0.5617, 0.052], ["O", "4e", 0.1118, 0.5584, 0.5559], ["O", "4e", 0.2007, 0.7443, 0.3958], ["O", "4e", 0.306, 0.2471, 0.0375], ["O", "4e", 0.3074, 0.2214, 0.2078], ["O", "4e", 0.3068, 0.7313, 0.2318], ["O", "4e", 0.3619, 0.5606, 0.4711], ["O", "4e", 0.3645, 0.5578, 0.9679], ["O", "4e", 0.3725, 0.0621, 0.3055], ["O", "4e", 0.3733, 0.0948, 0.8029], ["O", "4e", 0.4065, 0.0696, 0.6146], ["O", "4e", 0.4311, 0.0433, 0.1149], ["O", "4e", 0.4369, 0.7515, 0.5585]], "relaxed_in": "r²SCAN", "starting_structure": "a measured one from the Crystallography Open Database", "before_relaxation": {"space_group": "P2_1/c", "cell": {"a": 6.782, "b": 7.176, "c": 27.047, "beta": 90.3}, "sites": [["Bi", "4e", 0.0743, 0.2338, 0.289], ["Bi", "4e", 0.3823, 0.7316, 0.3182], ["V", "4e", 0.3599, 0.0396, 0.5529], ["V", "4e", 0.387, 0.5223, 0.5569], ["Se", "4e", 0.0298, 0.249, 0.4252], ["Se", "4e", 0.1079, 0.2353, 0.1683], ["Se", "4e", 0.2087, 0.7496, 0.9566], ["Se", "4e", 0.4562, 0.7366, 0.1801], ["O", "4e", 0.0179, 0.5936, 0.8022], ["O", "4e", 0.0274, 0.5639, 0.3044], ["O", "4e", 0.0385, 0.7354, 0.1347], ["O", "4e", 0.0947, 0.5642, 0.0505], ["O", "4e", 0.1004, 0.5615, 0.5552], ["O", "4e", 0.209, 0.747, 0.3954], ["O", "4e", 0.2946, 0.2479, 0.0342], ["O", "4e", 0.3042, 0.2288, 0.2076], ["O", "4e", 0.3075, 0.7336, 0.2304], ["O", "4e", 0.3613, 0.5626, 0.4719], ["O", "4e", 0.3646, 0.5622, 0.9705], ["O", "4e", 0.3732, 0.0655, 0.3074], ["O", "4e", 0.3741, 0.0946, 0.8054], ["O", "4e", 0.3984, 0.0696, 0.612], ["O", "4e", 0.4186, 0.0487, 0.114], ["O", "4e", 0.4385, 0.7485, 0.5601]]}}, "values": {"volume_Å3_per_atom": 13.88, "density_g_per_cm3": 5.44, "formation_energy_eV_per_atom": -1.436, "cohesive_energy_eV_per_atom": 4.3, "band_gap_eV": 2.52, "least_direct_gap_eV": 2.71, "magnetic_order": "none"}, "measured": ["The calculation began from the structure of COD 4315916 (Li et al., Inorganic Chemistry, 2010, doi:10.1021/ic100462r)."], "notes_on_the_results": {"notes": ["Relaxed BiVO₂(SeO₃)₂: space group P2_1/c, 96 atoms in the primitive cell, 13.88 Å³ per atom, 5.44 g/cm³", "Neighbours: Bi1 and Bi2 have 9 O at 2.25 to 2.88 Å. V1 and V2 have 6 O (2 at 1.62 to 1.67, 3 at 1.94 to 2.10 and 1 at 2.41 to 2.51 Å, the nearest two 103 to 104° apart) [VO₆ octahedron, uneven bonds, angles 72 to 105°]. Se1, Se2, Se3 and Se4 have 3 O at 1.66 to 1.76 Å [SeO₃ trigonal pyramid]. O1 and O2 have 1 Se at 1.72 Å and 3 Bi (1 at 2.39 to 2.41 and 2 at 2.73 to 2.88 Å). O3 and O6 have 1 Se at 1.66 to 1.68 Å and 1 Bi at 2.26 to 2.44 Å (Se–O–Bi 145 to 147°). O4 and O5 have 1 Se at 1.72 Å and 1 V at 1.94 to 1.95 Å (Se–O–V 128 to 137°). O7 and O16 have 2 V (1 at 1.67 and 1 at 2.08 to 2.10 Å) (133 to 157° apart). O8 has 1 Se at 1.72 Å and 2 Bi at 2.25 and 2.71 Å. O9, O12 and O13 have 1 Se at 1.71 to 1.73 Å and 2 Bi at 2.35 to 2.64 Å. O10 and O11 have 1 Se at 1.75 to 1.76 Å and 2 V (1 at 1.95 and 1 at 2.41 to 2.51 Å). O14 and O15 have 1 V at 1.62 to 1.63 Å and 1 Bi at 2.56 to 2.71 Å (V–O–Bi 143 to 152°). The shortest V–V distance is 3.45 Å.", "The strongest bonds, judged by their lengths, form a three-dimensional network, which would be layers without the V–O bonds of 2.41 Å or more.", "DFT ends in this structure both from the starting structure and from a learned potential's guess.", "Formation energy: −1.436 eV per atom, from rhombohedral Bi (space group R-3m), bcc V (space group Im-3m), trigonal Se (space group P3_121) and O₂ molecules.", "Magnetism: no moments survive from a start with parallel spins.", "Band gap (r²SCAN): 2.52 eV, indirect, from a point near k = (0.5, 0.46, −0.1) to Γ. The least direct gap is 2.71 eV, at the zone-boundary point k = (0.5, 0, 0). Spin–orbit coupling, which is left out, may narrow this gap. In our tests on 266 insulators with bismuth, pooled over methods from PBE and r²SCAN to hybrids and G₀W₀, it took 0.45 eV off the gap in the median, and up to 1.7. Here k is in the reciprocal axes of the conventional cell."]}, "run_times": {"this_calculation": ["The learned potential PET-OMat, first guess at the structure, which DFT may not use (96 atoms): 28 s on 4 vCPUs (Intel Xeon).", "VASP, r²SCAN single point, 3 runs (96 atoms): from 76 min (18 k-points) to 2.2 h (9 k-points, spin-polarised, light settings) on 16 vCPUs (AMD EPYC), summing to 5.0 h.", "The learned potential PET-OMat, finite-difference Hessian to precondition DFT's relaxation, 2 runs (96 atoms): 53 to 59 s each on 4 vCPUs (AMD EPYC).", "VASP, r²SCAN relaxation, 2 runs (96 atoms, 9 k-points, 7 steps): 1.7 to 1.8 h each on 32 vCPUs (AMD EPYC).", "VASP, r²SCAN single point with band energies (96 atoms, 12 k-points, bands at 96 k-points): 5.9 h on 32 vCPUs (AMD EPYC).", "Together these used 383 vCPU-hours."]}}